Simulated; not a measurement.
{"formula": "Sr2Pt3O9", "space_group": "I23", "property": "relaxed structure and formation energy", "method": {"name": "r²SCAN", "program": "our DFT code", "known_error": "On oxides and halides in our tests, it missed measured formation enthalpies by 0.07 eV per atom and volumes by 1% on average. Its competing phases and elements may have used any of our builds. Put on one zero, their energies agreed within 0.13 meV per atom in nine of ten, but about one magnetic run in fifty ended in another state."}, "notes": ["A learned potential took the relaxation's first steps, and DFT finished it. No distortion of lower symmetry was looked for, except any that an order of spins or orbitals brings, so the crystal may be unstable against one.", "The values with spin–orbit coupling rest on a further run, with no atom moved and the spins started along c. All the others leave it out. In our tests on six compounds, our DFT code and VASP differed by 0.01 eV per atom on average in the coupling's effect on the formation energy.", "The hull is built from a list of measured and predicted phases of these elements, in the same method. Most of those were relaxed by a learned potential and then loosely by DFT, which in a few left the potential's cell as it was.", "In our tests the cohesive energies of 22 transition metals missed by 0.4 eV per atom on average, and a compound carries its elements' errors in proportion.", "The states at the Fermi level are averaged over about 0.1 eV.", "A label such as O1 counts that element's sites, in the structure's order.", "The formation energy is relative to fcc Sr (ferromagnetic in r²SCAN, unlike the real metal; the moments lower that metal by about 8 meV per Sr atom), fcc Pt and O₂ molecules.", "Our list of phases has no other structure of this formula, so none was compared.", "Without a U, r²SCAN can turn an insulating oxide or halide with moments into a metal.", "r²SCAN can give a metal moments that are too large, or that the real one lacks, and can choose the wrong order."], "caution": "Some of these results are doubtful; see the notes after them.", "values": {"formation_energy_eV_per_atom": -1.404, "energy_above_hull_meV_per_atom": 0, "cohesive_energy_eV_per_atom": 4.7, "band_gap_eV": 0.0, "states_at_fermi_level_per_eV_per_atom": 0.38, "unenhanced_sommerfeld_coefficient_mJ_per_K2_per_mol_of_atoms": 0.88, "density_g_per_cm3": 7.51, "volume_Å3_per_atom": 14.29, "magnetic_order": "ferromagnetic", "kind_of_order_is_decided_in_this_method": false, "net_moment_μB_per_formula_unit": 2.0, "formation_energy_with_spin_orbit_eV_per_atom": -1.429, "band_gap_with_spin_orbit_eV": 0.0, "states_at_fermi_level_with_spin_orbit_per_eV_per_atom": 0.35, "dimensions_of_bonding": 3, "is_polar": false, "nearest_neighbours_Å": {"Pt–O": 1.97, "Sr–O": 2.51}, "neighbours": {"Sr": "9 O (3 at 2.51, 3 at 2.64 and 3 at 2.97 Å)", "Pt": "6 O (2 at 1.97, 2 at 1.99 and 2 at 2.00 Å) [PtO₆ octahedron, angles 85 to 105°]", "O1": "2 Pt at 2.00 Å (94° apart) and 2 Sr at 2.97 Å", "O2": "2 Pt at 1.97 and 1.99 Å (124° apart) and 2 Sr at 2.51 and 2.64 Å"}, "shortest_distances_of_other_pairs_Å": {"Pt–Pt": 2.92, "Sr–Pt": 3.37}, "lowest_mixture_of_other_formulas": [{"formula": "Sr2Pt3O8", "space_group": "C2/m", "share_of_atoms": 0.929, "formation_energy_eV_per_atom": -1.494, "structure_is_from": "Alexandria"}, {"formula": "O2", "space_group": "C2/m", "share_of_atoms": 0.071, "formation_energy_eV_per_atom": -0.028, "structure_is_from": "the Materials Project"}], "energy_above_that_mixture_meV_per_atom": -14}, "structure": {"cell": {"a": 9.285}, "sites": [["Sr", "8c", 0.1979, 0.1979, 0.1979], ["Pt", "12e", 0.3425, 0.5, 0], ["O", "12d", 0.3536, 0, 0], ["O", "24f", 0.0194, 0.3316, 0.7114]], "relaxed_in": "r²SCAN", "before_relaxation": {"source": "a guess, made by putting other elements into another crystal's structure, and relaxing or resizing it with learned potentials", "space_group": "I23", "cell": {"a": 9.261}, "sites": [["Sr", "8c", 0.192, 0.192, 0.192], ["Pt", "12e", 0.3418, 0.5, 0], ["O", "12d", 0.3522, 0, 0], ["O", "24f", 0.0231, 0.3317, 0.7114]]}}, "notes_on_the_results": {"notes": ["Through its 9 O, Sr shares faces with 3 Pt, edges with 3 Pt, and corners with 9 Sr and 3 Pt. Through its 6 O, Pt shares faces with 2 Sr, edges with 2 Sr and 1 Pt, and corners with 2 Sr and 4 Pt (Pt–O–Pt 124°).", "The relaxed crystal is itself among the listed phases, one built by analogy with a form of Ba₂Ir₃O₉.", "The magnetic order is undecided, since the lowest states are too close to rank with confidence.", "Its Fermi level lies about 0.5 eV below a gap of about 1.7 eV, with 4 holes between them for every 28 atoms."]}, "run_times": {"relaxation_and_ground_state": ["The learned potential PET-MAD, first guess at the structure, which DFT may not use (28 atoms): 10 s on 4 vCPUs (Intel Xeon).", "Our DFT code, r²SCAN single point, 3 runs (28 atoms): from 16 s (4×4×4 k-mesh, light settings) to 30 s (4×4×4 k-mesh, spin-polarised, light settings) on 4 vCPUs (AMD EPYC), summing to 69 s.", "Our DFT code, r²SCAN single point, 12 runs (spin-polarised): from 18 s (56 atoms, 32 k-points, light settings) to 2.2 min (56 atoms, 108 k-points) on 16 vCPUs (AMD EPYC), summing to 8.9 min.", "Our DFT code, r²SCAN relaxation, 2 runs (spin-polarised, 6 steps): 33 s (28 atoms, 5×5×5 k-mesh) and 1.9 min (56 atoms, 48 k-points) on 16 vCPUs (AMD EPYC).", "Our DFT code, r²SCAN single point with band energies, 2 runs (28 atoms, 6×6×6 k-mesh, spin-polarised): 30 s (bands at 9 k-points) and 53 s (bands at 35 k-points) on 16 vCPUs (AMD EPYC).", "Our DFT code, r²SCAN single point with density of states (28 atoms, 4×4×4 k-mesh, 8×8×8 k-mesh for the density of states, spin-polarised): 37 s on 16 vCPUs (AMD EPYC).", "Our DFT code, r²SCAN+SOC single point with density of states (28 atoms, 4×4×4 k-mesh, 8×8×8 k-mesh for the density of states): 23 min on 16 vCPUs (AMD EPYC).", "Together these used 9.8 vCPU-hours."]}}